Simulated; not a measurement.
{"series": "Loss of H from MH3(OMe) as a radical, in the gas", "what_changes": "the central atom, M", "about": "These values are gathered from the members' own records, and the series may have further members that aren't given here. A pair of members is compared in the methods that have both. The methods disagree on it if two put it in opposite orders, each by more than any stated margin, and it's otherwise too close to tell if one is within that margin. Signs are counted likewise. A percentage is null where the mean size is within the margin. Agreement between methods doesn't show that they're right.", "quantities": [{"quantity": "the reaction's enthalpy at 298 K, in kJ/mol", "methods_and_checks": ["Single points, in Gaussian bases, on PBE0-D3(BJ) structures, with shared vibrational and spin–orbit terms. CCSD(T) is in a triple-zeta basis, with MP2's correction to quadruple zeta. A member may never have been made. The check that follows covers only the members that are marked as within it. On 36 measured main-group bond enthalpies (nearly all to H, halogens or alkyls, and none of them to Ga or In), ωB97M-V is off by a mean of 10 kJ/mol (3.1%), and passes the marks that were set beforehand."], "members": [{"member": "SiH3(OMe)", "note": "It's within the check.", "ωB97M-V": 388.9, "PBE0-D3(BJ)": 366.0, "r²SCAN-D4": 367.2, "ωB97M(2)": 388.5, "CCSD(T)": 387.9}, {"member": "GeH3(OMe)", "note": "It's within the check.", "ωB97M-V": 343.0, "PBE0-D3(BJ)": 332.5, "r²SCAN-D4": 332.7, "ωB97M(2)": 349.0, "CCSD(T)": 352.0}, {"member": "SnH3(OMe)", "note": "It's within the check.", "ωB97M-V": 309.2, "PBE0-D3(BJ)": 296.7, "r²SCAN-D4": 294.9, "ωB97M(2)": 311.9, "CCSD(T)": 313.5}], "agreement": {"margin": 4.0, "all methods": {"on_each_member's_sign": {"agree": 3, "disagree": 0}, "on_each_pair's_order": {"agree": 3, "disagree": 0}}, "PBE0-D3(BJ) against ωB97M-V": {"on_each_member's_sign": {"agree": 3, "disagree": 0}, "on_each_pair's_order": {"agree": 3, "disagree": 0}, "mean_difference": -15.3, "mean_absolute_difference_as_percent_of_the_mean_size": 4.4, "mean_absolute_difference_in_changes_between_members_as_percent_of_their_mean_size": 15.6}, "r²SCAN-D4 against ωB97M-V": {"on_each_member's_sign": {"agree": 3, "disagree": 0}, "on_each_pair's_order": {"agree": 3, "disagree": 0}, "mean_difference": -15.4, "mean_absolute_difference_as_percent_of_the_mean_size": 4.4, "mean_absolute_difference_in_changes_between_members_as_percent_of_their_mean_size": 14.3}, "ωB97M(2) against ωB97M-V": {"on_each_member's_sign": {"agree": 3, "disagree": 0}, "on_each_pair's_order": {"agree": 3, "disagree": 0}, "mean_difference": 2.77, "mean_absolute_difference_as_percent_of_the_mean_size": 0.9, "mean_absolute_difference_in_changes_between_members_as_percent_of_their_mean_size": 8.0}, "CCSD(T) against ωB97M-V": {"on_each_member's_sign": {"agree": 3, "disagree": 0}, "on_each_pair's_order": {"agree": 3, "disagree": 0}, "mean_difference": 4.1, "mean_absolute_difference_as_percent_of_the_mean_size": 1.4, "mean_absolute_difference_in_changes_between_members_as_percent_of_their_mean_size": 12.5}}}, {"quantity": "the length of the bond that breaks, in Å", "methods_and_checks": ["Relaxed in PBE0-D3(BJ), in the DFT code. On 33 measured gas-phase bond lengths, PBE0-D3(BJ) is off by a mean of 0.009 Å (0.5%), and passes the marks that were set beforehand."], "members": [{"member": "SiH3(OMe)", "PBE0-D3(BJ)": 1.489}, {"member": "GeH3(OMe)", "PBE0-D3(BJ)": 1.533}, {"member": "SnH3(OMe)", "PBE0-D3(BJ)": 1.711}]}]}